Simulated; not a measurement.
{"formula": "OsB2", "space_group": "Pmmn", "property": "relaxed structure and ground state", "method": {"name": "LDA", "program": "dft", "in_general": "The crystal is relaxed with density functional theory in a plane-wave PAW code, using LDA, the local density approximation, with spin. DFT starts from a learned potential's guess (PET-MAD or PET-OMat) where that lies near the starting structure, and from the starting structure too where the guess goes far. A few collinear magnetic orders are tried wherever a moment survives, and the relaxation keeps the starting symmetry unless such an order lowers it. All this is at 0 K, for perfectly ordered crystals, without zero-point energy, spin–orbit coupling, a Hubbard U or long-range dispersion forces.", "caveats": ["Its PAW files were made for PBE, and in tests two programs' LDA formation energies typically differed by 0.01 eV per atom, and by 0.02 in oxides."]}, "structure": {"origin_choice": 2, "cell": {"a": 2.845, "b": 4.641, "c": 4.042}, "sites": [["Os", "2a", 0.25, 0.25, 0.1537], ["B", "4e", 0.25, 0.0558, 0.6379]], "relaxed_in": "LDA", "starting_structure": "a measured one from the Crystallography Open Database", "before_relaxation": {"space_group": "Pmmn", "origin_choice": 2, "cell": {"a": 2.872, "b": 4.684, "c": 4.076}, "sites": [["Os", "2a", 0.25, 0.25, 0.1535], ["B", "4e", 0.25, 0.058, 0.632]]}}, "values": {"volume_Å3_per_atom": 8.9, "density_g_per_cm3": 13.18, "formation_energy_eV_per_atom": -0.223, "band_gap_eV": 0.0, "magnetic_order": "none"}, "measured": ["Measured at an unlisted temperature: a = 2.872 Å, b = 4.684 Å and c = 4.076 Å (Acta Chemica Scandinavica, 1963; COD 1510804). The relaxed volume is 2.7% smaller. In the measured cell, the relaxed fractional coordinates put every atom within 0.03 Å of its measured place."], "notes_on_the_results": {"notes": ["Relaxed OsB₂: space group Pmmn, 6 atoms in the primitive cell, 8.90 Å³ per atom, 13.18 g/cm³", "Neighbours: Os has 8 B (2 at 2.15, 4 at 2.18 and 2 at 2.27 Å) and 6 Os (2 at 2.85 and 4 at 2.99 Å). B has 3 B (1 at 1.80 and 2 at 1.88 Å) and 4 Os (1 at 2.15, 2 at 2.18 and 1 at 2.27 Å).", "Formation energy: −0.223 eV per atom, from hcp Os (space group P6_3/mmc) and α-rhombohedral B (space group R-3m).", "Magnetism: no moments. No lower state came from starting with parallel spins.", "Band gap (LDA): none, so it is a metal. The density of states at the Fermi level, averaged over about 0.1 eV, is 0.20 per eV per atom."]}, "run_times": {"this_calculation": ["LDA single point, 5 runs (6 atoms): from 3 s (168 k-points, spin-polarised) to 5 s (1,638 k-points) on 4 vCPUs (AMD EPYC), summing to 21 s.", "LDA relaxation (6 atoms, 700 k-points, 7 steps): 8 s on 4 vCPUs (AMD EPYC).", "LDA single point with band energies (6 atoms, 840 k-points, bands at 624 k-points): 6 s on 4 vCPUs (AMD EPYC).", "Together these used 2.3 vCPU-minutes."]}}